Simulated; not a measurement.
{"formula": "TiPdAuAl", "space_group": "F-43m", "property": "plasma frequency and Fermi velocity", "method": {"name": "r²SCAN", "program": "The DFT code and BoltzTraP2 26.3.1", "known_error": "In our tests on 28 metals, its plasma frequencies missed the measured ones by 13% in the median and were mostly too high, most of all in the magnets Fe and FeSn, at 1.7 and 2.6 times the measured."}, "notes": ["BoltzTraP2 interpolated the bands from 120 irreducible k-points. The sums over the Fermi surface are at 300 K, without spin–orbit coupling. The plasma frequency is Drude's, unscreened. All electrons are taken to have one mean free path λ, which isn't calculated. Correlations that make electrons heavier are left out."], "structure": {"cell": {"a": 6.31}, "sites": [["Ti", "4a", 0, 0, 0], ["Pd", "4c", 0.25, 0.25, 0.25], ["Au", "4d", 0.75, 0.75, 0.75], ["Al", "4b", 0.5, 0.5, 0.5]], "relaxed_in": "r²SCAN", "starting_structure": "a calculated one from the Alexandria database"}, "values": {"plasma_frequency_eV": 4.53, "rms_fermi_velocity_1e5_m_per_s": 4.77, "resistivity_times_mean_free_path_1e-16_ohm_m2": 11.8}, "ground_state": {"method": "r²SCAN", "program": "dft", "energy_above_hull_meV_per_atom": 78, "magnetic_order": "none"}, "notes_on_the_results": {"notes": ["On their own k-mesh, these sums have 0.54 states per eV and atom at the Fermi level."]}, "run_times": {"this_property": ["r²SCAN single point with band energies, 3 runs (4 atoms, 9×9×9 k-mesh): from 6 s (bands at 56 k-points) to 11 s (bands at 320 k-points) on 4 vCPUs (AMD EPYC), summing to 25 s.", "BoltzTraP2, band interpolation and Boltzmann transport, 2 runs (4 atoms, 4 bands): 6 s (120 irreducible k-points) and 8 s (56 irreducible k-points) on 4 vCPUs (Intel Xeon).", "Together these used 2.6 vCPU-minutes."]}}